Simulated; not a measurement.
{"formula": "Pt5Zn4In", "space_group": "P4/mmm", "property": "electric field gradients and quadrupole couplings", "method": {"name": "r²SCAN", "program": "dft", "known_error": "These runs use's own PAW data, which differ from the ground state's."}, "notes": ["The gradients are for atoms at rest. Vzz is the tensor's principal value of largest size. A coupling is the size of eQVzz/h, for the isotope's tabulated quadrupole moment Q (Stone, IAEA, INDC(NDS)-0833, 2021). A site's number counts its element's sites in the structure's order.", "Spin–orbit coupling is left out, which can move the gradients at and beside Pt and In. In our tests it moved some heavy elements' by next to nothing, and Bi's in Bi₂Se₃ by over half."], "caution": "Some of these results are doubtful; see the notes after them.", "values": {"sites": {"Pt1": {"Vzz_1e21_V_per_m2": 15.6, "asymmetry": 0.0, "Vzz_axis": "along c"}, "Pt2": {"Vzz_1e21_V_per_m2": 15.5, "asymmetry": 0.0, "Vzz_axis": "along c"}, "Pt3": {"Vzz_1e21_V_per_m2": 12.6, "asymmetry": 0.0, "Vzz_axis": "along c"}, "Zn1": {"Vzz_1e21_V_per_m2": -2.02, "asymmetry": 0.0, "isotope": "67Zn", "quadrupole_coupling_size_MHz": 5.95, "highest_NQR_line_MHz": 1.78}, "Zn2": {"Vzz_1e21_V_per_m2": -1.77, "asymmetry": 0.0, "isotope": "67Zn", "quadrupole_coupling_size_MHz": 5.22, "highest_NQR_line_MHz": 1.57}, "In": {"Vzz_1e21_V_per_m2": -6.82, "asymmetry": 0.0, "isotope": "115In", "quadrupole_coupling_size_MHz": 127, "highest_NQR_line_MHz": 21.2}}}, "structure": {"cell": {"a": 2.897, "c": 17.644}, "sites": [["Pt", "1a", 0, 0, 0], ["Pt", "2g", 0, 0, 0.1933], ["Pt", "2g", 0, 0, 0.3872], ["Zn", "2h", 0.5, 0.5, 0.0963], ["Zn", "2h", 0.5, 0.5, 0.2885], ["In", "1d", 0.5, 0.5, 0.5]], "relaxed_in": "r²SCAN", "starting_structure": "a calculated one from the Alexandria database"}, "ground_state": {"method": "r²SCAN", "program": "dft", "energy_above_hull_meV_per_atom": 46, "magnetic_order": "none"}, "notes_on_the_results": {"notes": ["By Löwdin's projections in the DFT code, Pt1's d orbitals hold 9.32 electrons, and dxy + dx²−y² − (dxz + dyz)/2 − dz² is −0.06, with z along the axis of Vzz; Pt2's d orbitals hold 9.32 electrons, and dxy + dx²−y² − (dxz + dyz)/2 − dz² is −0.06, with z along the axis of Vzz; Pt3's d orbitals hold 9.21 electrons, and dxy + dx²−y² − (dxz + dyz)/2 − dz² is −0.05, with z along the axis of Vzz. These counts move charge from anions to cations, so they compare only between sites with like neighbours, and to about 0.03 electron. A positive imbalance makes Vzz more positive, but uneven p orbitals, which aren't counted, often outweigh it.", "The gradient at Pt1, Pt2 and Pt3 is what is left of large parts that cancel.", "At Zn1, Zn2 and In, a coarser mesh of k-points may change the gradient by up to a quarter, or by 0.04 × 10²¹ V/m² where it is small.", "We haven't compared a gradient at Pt1, Pt2 and Pt3 with measurement, so the known error doesn't cover it."]}, "run_times": {"this_property": ["r²SCAN single point with electric field gradients (10 atoms, 2,646 k-points): 1.8 min on 4 vCPUs (Intel Xeon).", "r²SCAN single point with electric field gradients on a coarser k-mesh as a check (10 atoms, 1,296 k-points): 46 s on 4 vCPUs (Intel Xeon).", "r²SCAN single point (10 atoms, 576 k-points): 29 s on 4 vCPUs (AMD EPYC).", "Together these used 12 vCPU-minutes."]}}